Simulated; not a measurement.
{"molecule": "Sn(OH)(iPr-amd)", "what": "The cross section and rate for the ionisation of (N,N'-diisopropylacetamidinato)(hydroxo)tin by electrons, with its polarisability, in the gas", "formula": "C8H18N2OSn", "ligands": {"OH": "hydroxo", "iPr-amd": "N,N'-diisopropylacetamidinato"}, "about": "Each species is calculated as one molecule in vacuum, in its lowest form found. Molecules are chosen to fill series, and some have never been made.", "series": ["The ions of M(OH)(iPr-amd), in the gas", "The ions of Sn(OH)X, in the gas"], "method": {"structure": "The lowest form found of the neutral, a singlet, from starts that the learned potential OrbMol-v2 proposed. It was relaxed in ωB97X-D3(BJ), in PySCF.", "cross_section": "The binary-encounter-Bethe (BEB) model of Kim and Rudd (Phys. Rev. A 50, 3954), a formula with no fitted constant, on the binding and kinetic energies of Hartree–Fock orbitals from PySCF 2.15.1. Those are in def2-TZVP. The level with the largest share (94%) of the orbital that ωB97X-D3(BJ)'s ion lacks is moved to ωB97M-V's vertical ionisation energy, as is any that lies above that, and the others keep Hartree–Fock's energies, which are often too deep. The rates depend strongly on those levels, so they're rougher than the peak. It's the total over all the ions that a collision gives, but leaves out excitation followed by autoionisation. Orbitals of like energies are listed together. Atoms beyond Ne have that basis uncontracted, and SBKJC core potentials, after Huo and Kim (Chem. Phys. Lett. 319, 576). Ionisation from those cores is left out.", "on_G₀W₀'s_levels": "The same sum, on ωB97X-D3(BJ)'s orbitals in that basis, with their binding energies from PySCF's G₀W₀ (density-fitted, by analytic continuation), and with no level moved. Each estimates a band of the photoelectron spectrum, without spin–orbit coupling, though beyond about 20 eV a real band often breaks up into satellites. Levels that DFT puts deeper than 40 eV only keep DFT's energies, and are marked so. A level's make-up is Löwdin's, in the free atoms' orbitals.", "dipole_and_polarisability": "ωB97M-V without its VV10 term, in PySCF, with all electrons in x2c-TZVPPall and diffuse functions. The polarisability is the electronic part alone, from the dipole in small static fields."}, "checks_against_measurements": ["On 13 measured peak cross sections of main-group molecules (etchants, CO2 and halides of Si, Ga, Ge and Sn), BEB on Hartree–Fock's levels is off by a mean of 1.54 Å² (20.6%), and it misses the limits that were set beforehand (20% in values, 50% in their differences, and 85% of those with the right sign). Its mean signed error is -9.8%, and its largest is 3.71 Å². Its differences between related molecules are 38% off, and 10 of the 11 that are clearly not zero have the right sign. On those 13, BEB on G₀W₀'s levels is off by 22.7%, and misses the limits too. On 7 more (alcohols, oxides of nitrogen and C2H2), which are too few to judge, the two are off by 12.5% and 20.6%, or 16.1% and 19.5% with a rough value for SiMe4.", "The rates, and the cross sections away from the peak, aren't checked.", "On 240 measured photoelectron bands up to 20 eV, of 50 small closed-shell molecules with no metal (matched in order), G₀W₀ is off by a mean of 0.24 eV (1.6%) and at most 1.0 eV, which passes the limit of 3% that was set beforehand. On 58 measured first bands of closed shells, many with heavy atoms, G₀W₀ is off by a mean of 0.15 eV (1.3%) and at most 0.5 eV, which passes the limit of 3% that was set beforehand. Radicals' aren't checked.", "On 16 measured polarisabilities (of hydrides, halides, three metallocenes and OsO4), ωB97M-V is off by a mean of 0.31 Å³ (3.6%), which passes the limit of 6% that was set beforehand, as do its trends. It had no case like this one, so this counts as unchecked."], "vertical_ionisation_energy_eV": {"ωB97M-V": 7.72, "PBE0-D3(BJ)": 7.55, "r²SCAN-D4": 7.46, "B2GP-PLYP-D3(BJ)": 7.78}, "Hartree–Fock_orbitals_[binding_eV,kinetic_eV,electrons]": [[8.4, 22.2, 2], [9.0, 46.0, 2, "moved to the ionisation energy"], [11.6, 50.6, 4], [12.5, 43.7, 2], [12.6, 37.4, 2], [13.4, 36.0, 4], [13.5, 31.5, 2], [13.9, 31.1, 2], [14.3, 35.8, 4], [14.7, 29.5, 6], [15.4, 29.1, 2], [15.7, 29.7, 2], [16.0, 27.5, 2], [16.5, 28.6, 2], [16.8, 35.2, 4], [17.1, 27.5, 2], [18.2, 31.5, 2], [18.7, 30.8, 2], [20.0, 35.0, 2], [21.2, 38.5, 2], [23.0, 39.6, 2], [25.4, 34.9, 4], [27.3, 36.8, 2], [27.4, 42.3, 2], [29.1, 37.7, 2], [32.0, 46.7, 2], [33.8, 71.2, 2], [34.9, 48.4, 2], [306.1, 435.9, 16], [422.8, 601.8, 4], [557.6, 794.5, 2]], "BEB_cross_section_Å²": {"8 eV": 0.0514, "10 eV": 0.834, "12 eV": 1.73, "15 eV": 3.98, "20 eV": 10.0, "30 eV": 19.3, "50 eV": 27.4, "70 eV": 29.2, "100 eV": 28.6, "200 eV": 22.8, "500 eV": 13.4, "1000 eV": 8.14}, "its_peak": {"eV": 76, "Å²": 29.3}, "BEB_rate_coefficient_for_Maxwellian_electrons_m³_per_s": {"kT = 2 eV": {"value": 1e-15, "with_the_methods'_highest_and_lowest_ionisation_energies": [1e-15, 1.1e-15]}, "kT = 3 eV": {"value": 6.6e-15, "with_the_methods'_highest_and_lowest_ionisation_energies": [6.5e-15, 6.9e-15]}, "kT = 5 eV": {"value": 3.9e-14, "with_the_methods'_highest_and_lowest_ionisation_energies": [3.8e-14, 4e-14]}, "kT = 10 eV": {"value": 2e-13, "with_the_methods'_highest_and_lowest_ionisation_energies": [2e-13, 2e-13]}}, "on_G₀W₀'s_levels": {"G₀W₀_levels_[binding_eV,kinetic_eV,electrons,make-up]": [[8.2, 37.2, 4, "50% N 2p"], [10.0, 56.6, 2, "74% O 2p"], [10.3, 54.5, 2, "63% O 2p"], [11.1, 40.5, 2, "33% N 2p"], [11.6, 37.0, 2, "61% C 2p"], [12.3, 38.0, 2, "58% C 2p, 22% H 1s"], [12.5, 32.8, 4, "57% C 2p, 32% H 1s"], [12.9, 31.9, 2, "50% C 2p, 30% H 1s"], [13.1, 37.0, 4, "38% C 2p, 24% H 1s"], [13.8, 30.1, 6, "55% C 2p, 34% H 1s"], [14.4, 30.1, 4, "65% C 2p, 26% H 1s"], [14.9, 28.3, 2, "60% C 2p, 32% H 1s"], [15.3, 38.5, 2, "43% O 2p, 21% C 2p"], [15.4, 29.2, 6, "60% C 2p, 22% H 1s"], [16.5, 31.5, 2, "51% C 2p"], [16.9, 30.9, 2, "55% C 2p, 24% N 2p"], [17.7, 34.4, 2, "36% C 2p"], [19.0, 39.6, 2, "30% C 2p, 28% H 1s"], [20.3, 40.5, 2, "29% C 2s, 23% N 2p"], [22.5, 35.8, 4, "48% C 2s, 33% H 1s"], [23.7, 40.6, 4, "40% C 2s, 22% C 2p"], [25.1, 38.7, 2, "59% C 2s"], [26.9, 46.9, 2, "34% N 2s, 30% C 2s"], [28.7, 71.7, 2, "73% O 2s"], [29.3, 48.7, 2, "40% N 2s, 33% C 2s"], [280.1, 435.5, 16, "99% C 1s", "DFT's"], [391.7, 601.3, 4, "100% N 1s", "DFT's"], [521.3, 793.9, 2, "100% O 1s", "DFT's"]], "BEB_cross_section_Å²": {"10 eV": 0.719, "12 eV": 1.92, "15 eV": 5.17, "20 eV": 12.5, "30 eV": 23.0, "50 eV": 31.5, "70 eV": 33.3, "100 eV": 32.3, "200 eV": 25.5, "500 eV": 14.9, "1000 eV": 9.0}, "its_peak": {"eV": 73, "Å²": 33.3}, "BEB_rate_coefficient_for_Maxwellian_electrons_m³_per_s": {"kT = 2 eV": 1.1e-15, "kT = 3 eV": 7.8e-15, "kT = 5 eV": 4.7e-14, "kT = 10 eV": 2.3e-13}, "agreement": "Its first level, at 8.12 eV, is 5% above ωB97M-V's vertical ionisation energy. Its peak is 14% above that on Hartree–Fock's levels, and its rate at kT = 3 eV is 18% above theirs."}, "in_ωB97M-V": {"dipole_moment_D": 4.67, "mean_polarisability_Å³": 24.0}, "atoms_in_ωB97X-D3(BJ)_Å": "Sn 0.000 0.000 0.000; O -0.580 -1.143 1.532; H -1.343 -0.790 2.004; C 1.455 2.711 2.001; C -0.065 2.854 1.962; C -0.685 2.579 3.336; N -0.582 1.931 0.968; C -1.765 1.995 0.374; C -2.731 3.146 0.499; N -2.015 0.912 -0.351; C -3.133 0.754 -1.263; C -2.807 1.328 -2.646; C -3.480 -0.732 -1.347; H 1.900 3.403 2.732; H 1.731 1.683 2.293; H 1.893 2.917 1.012; H -0.300 3.895 1.668; H -1.779 2.699 3.309; H -0.464 1.544 3.643; H -0.283 3.264 4.101; H -2.993 3.534 -0.496; H -3.661 2.801 0.976; H -2.315 3.965 1.097; H -4.014 1.288 -0.860; H -3.656 1.208 -3.339; H -1.935 0.806 -3.074; H -2.560 2.400 -2.587; H -2.619 -1.301 -1.739; H -3.723 -1.134 -0.352; H -4.335 -0.905 -2.019", "run_times": ["ωB97X-D3(BJ) relaxations of a neutral species, with its vibrations, and its single points in four functionals and with spin–orbit coupling, and its ions at that structure, its Hartree–Fock orbitals and its dipole in small fields, in PySCF (30 atoms): 2,057 s on 16 vCPUs (AMD EPYC).", "ωB97X-D3(BJ) single points of a neutral and its cation, with the neutral's Hartree–Fock orbitals and G0W0 levels, in PySCF (30 atoms): 403 s on 16 vCPUs (AMD EPYC)."]}